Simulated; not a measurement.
{"formula": "C4H14Br4N2Sn", "space_group": "P2_1/c", "property": "Mössbauer parameters", "of": {"nucleus": "119Sn"}, "method": {"name": "r²SCAN+rVV10", "program": "dft", "known_error": "In our tests its isomer shifts missed 27 measured ones by 0.12 mm/s on average, and its splittings were typically a quarter off, and too large for tin(II)."}, "notes": ["The parameters are for atoms at rest. Velocities are for the γ ray of 23.87 keV. The splitting has the sign of eQVzz, for the excited level's tabulated quadrupole moment Q of −132 mb (Stone, IAEA, INDC(NDS)-0833, 2021).", "The isomer shift is against CaSnO₃ or SnO₂, from the density at the nucleus by a straight line that is fitted to the measured shifts of 27 sites. How well it ranks similar crystals hasn't been tested.", "Spin–orbit coupling is left out, which can move the gradients at and beside Sn. In our tests it moved some heavy elements' by next to nothing, and Bi's in Bi₂Se₃ by over half.", "The remaining notes are on the crystal's structure and ground state.", "In a crystal of molecules, the gap in r²SCAN+rVV10 was typically 35 to 45% narrower than by G₀W₀ in our tests."], "values": {"sites": {"Sn": {"isomer_shift_mm_per_s": 0.98, "quadrupole_splitting_mm_per_s": -0.3, "Vzz_1e21_V_per_m2": 3.41, "asymmetry": 0.59, "Vzz_axis": "at 85° to its shortest bond (to N)"}}}, "structure": {"cell": {"a": 6.492, "b": 11.888, "c": 8.13, "beta": 95.46}, "sites": [["N", "4e", 0.2581, 0.078, 0.1687], ["H", "4e", 0.1204, 0.1115, 0.3878], ["H", "4e", 0.1809, 0.2497, 0.1702], ["H", "4e", 0.2163, 0.528, 0.8713], ["H", "4e", 0.3187, 0.2062, 0.0015], ["H", "4e", 0.3921, 0.0858, 0.4142], ["H", "4e", 0.3799, 0.0305, 0.1367], ["H", "4e", 0.4515, 0.22, 0.2022], ["Sn", "2a", 0, 0, 0], ["C", "4e", 0.2453, 0.0604, 0.3474], ["C", "4e", 0.305, 0.1966, 0.1332], ["Br", "4e", 0.1652, 0.6914, 0.5926], ["Br", "4e", 0.2518, 0.0124, 0.7686]], "relaxed_in": "r²SCAN+rVV10", "starting_structure": "a measured one from the Crystallography Open Database"}, "ground_state": {"method": "r²SCAN+rVV10", "program": "dft", "energy_above_hull_meV_per_atom": 106, "magnetic_order": "none"}, "notes_on_the_results": {"notes": ["By Löwdin's projections, Sn's valence shell holds 1.13 s and 1.80 p electrons, of which the p orbital along the axis of Vzz holds 0.61 electrons, and the two across it 0.59 each on average. These counts move charge from anions to cations, so they compare only between sites with like neighbours, and to about 0.03 electron. In our tests an imbalance of under 0.2 electron followed the gradient poorly. In a few test crystals an s electron was worth about +3.6 mm/s of shift, and a p electron −0.4."]}, "run_times": {"this_property": ["r²SCAN+rVV10 single point with electric field gradients (50 atoms, 72 k-points): 23 s on 16 vCPUs (Intel Xeon).", "r²SCAN+rVV10 single point (50 atoms, 72 k-points): 15 s on 16 vCPUs (AMD EPYC).", "Together these used 10 vCPU-minutes."]}}